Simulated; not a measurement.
{"formula": "Sc3VPt12", "space_group": "P4/mmm", "property": "magnetic ground state among collinear orders", "method": {"name": "r²SCAN", "program": "dft", "known_error": "On metals of V to Ni other than oxides and halides in our tests, it told rightly whether a magnet has a net moment or is an antiferromagnet in 82 of 96, made strong magnets' net moments 14% too large on average, and gave moments to 13 of 22 that have no magnetic order. Its competing phases and elements may have used any of our builds. Put on one zero, their energies agreed within 0.13 meV per atom in nine of ten, but about one magnetic run in fifty ended in another state."}, "notes": ["The moments are spins alone, and a site's is that within a sphere whose radius is about 0.4 of its atom's shortest bond.", "A label such as Pt2 counts that element's sites, in the structure's order.", "The values with spin–orbit coupling rest on a further run, with no atom moved and the spins started along c. All the others leave it out.", "Plain r²SCAN's moments in the antiferromagnetic metals that we tested were about right where the measured ones are large, but 1 to 2 μB too high where those are about 2 μB or less. Plain r²SCAN also gives moments, small or large, to many metals that have no magnetic order."], "caution": "Some of these results are doubtful; see the notes after them.", "values": {"magnetic_order": "antiferromagnetic", "kind_of_order_is_decided_in_this_method": false, "net_moment_μB_per_formula_unit": 0.0, "site_moments_μB": {"V": [1.37, -1.37], "Pt2": [0.1, -0.1], "Pt3": [0.03, -0.03], "Pt5": [0.05, -0.05]}, "with_spin_orbit": {"sizes_of_spin_moments_μB": {"V": 1.31}}, "without_it_on_the_same_k_points": {"sizes_of_spin_moments_μB": {"V": 1.32}}, "list_of_orders": [{"order": "the ground state's order (spins opposed in none of the V–V pairs at 3.95 Å and all at 15.87 Å)", "energy_meV_per_magnetic_atom": -1.9}, {"order": "parallel spins", "energy_meV_per_magnetic_atom": 0}, {"order": "spins opposed in 1/4 of the V–V pairs at 3.95 Å and none at 15.87 Å", "energy_meV_per_magnetic_atom": 25}, {"order": "spins opposed in all of the V–V pairs at 3.95 Å and none at 15.87 Å", "energy_meV_per_magnetic_atom": 36}]}, "structure": {"cell": {"a": 3.952, "c": 15.874}, "sites": [["Sc", "1a", 0, 0, 0], ["Sc", "2g", 0, 0, 0.2507], ["V", "1b", 0, 0, 0.5], ["Pt", "1c", 0.5, 0.5, 0], ["Pt", "1d", 0.5, 0.5, 0.5], ["Pt", "2h", 0.5, 0.5, 0.2535], ["Pt", "4i", 0, 0.5, 0.1265], ["Pt", "4i", 0, 0.5, 0.3805]], "relaxed_in": "r²SCAN", "starting_structure": "a calculated one from the Alexandria database"}, "ground_state": {"method": "r²SCAN", "program": "dft", "energy_above_hull_meV_per_atom": 0}, "notes_on_the_results": {"notes": ["By their coarse meshes of k-points, the list's energies can be several meV off.", "The magnetic order is undecided, since the lowest states are too close to rank with confidence. One of them has a net moment of 0.9 μB per formula unit, and the values are for another. Spins are parallel out to 15.81 Å, and opposed in all of the V–V pairs at 15.87 Å and in none at 16.29 Å. The spins form alternating (001) layers, 15.9 Å apart.", "This is the lowest state found from eight collinear starts. The list's distances and energies, per V, are from rougher runs with fewer k-points, on the structure relaxed from parallel spins. With the full k-points, and relaxed only where that promised a gain, this state lies 0.7 meV per V below parallel spins. Relaxing this order promised next to no gain, so its structure is the one to which the parallel start relaxed. The list leaves out further states, from +37 up."]}}